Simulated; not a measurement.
{"material": "amorphous SiO₂/largely crystalline HfO₂ with an oxide layer of 75% Ti and 25% Mo", "family": "dipole layers between amorphous silica and largely crystalline hafnia", "design": {"dopant": "Ti", "codopant": "Mo", "share": 25}, "added_cations_1e14_per_cm2": {"Mo": 1.81, "Ti": 5.44}, "method": "Learned potentials made this structure. NEP89 quenched the two films, and PET-MAD relaxed them, and then, with every mass set to 25 u, melted the middle of the stack at 5000 K, held it at 3200 K for 4.5 ps, cooled it to 1400 K in 9 ps and then to 100 K, and relaxed it. r²SCAN at 500 eV (PAW, Γ point, dipole correction) then relaxed it for up to 12 steps, towards 0.12 eV/Å. Atoms tagged 0 stayed where the potentials put them, and those tagged 2 moved as one body. The undoped stacks' and crystalline oxides' values were calculated beforehand in the DFT code, with the same PAW files. A threshold shift is the vacuum step of a blank, which is the same stack with a layer of HfO₂, less this stack's.", "check_against_measurements": "This method missed its check: for six elements, differences between mean shifts were 0.32 V off, where 0.25 was allowed and predicting no change gives 0.44. That supports a large change's direction, and not its size. The other quantities are unchecked. No measured shift was compared for Mo. Measured with Ti alone, in other stacks: about +0.25 V for 1 nm of its oxide (Maeng et al., Applied Physics Letters 96, 082905, 2010).", "limits": "There is no silicon channel, gate metal or fixed charge, and the layer was put at the interface by hand. The potentials have no explicit long-range electrostatics. PET-MAD's energies favour large dipoles more than r²SCAN's do, so it probably exaggerates differences between layers. The slab's free faces can set its gap. The melt's height is fixed by an assumed volume for each oxide, which the added thickness mostly repeats.", "note": "This is one small glass. Its step scatters from glass to glass by 0.6 to 1.2 V, depending on the layer, so only the mean of many is a prediction. A state's shares are as the DFT code divides it among the atoms, and another division would give other shares.", "zero_of_the_shifts": "The blank only adds HfO₂ to HfO₂, which should shift nothing, yet its vacuum step lies 0.26 ± 0.05 V from that of the stack with no layer, for an unknown cause. So the zero of these shifts is unsure by about that much, and those from the blank were mostly more negative than the measured ones. This layer's mean shift is negative from the blank and positive from the stack with no layer, so the calculation doesn't show which way it moves a threshold.", "threshold_shift_of_all_cells_V": {"mean": -0.128, "standard_error": 0.061, "cells": 125, "mean_from_the_stack_with_no_layer": 0.131}, "r2SCAN": {"vacuum_step_hafnia_less_silica_eV": -1.109, "slab_gap_eV": 2.732, "highest_filled_state_shares": {"O": 0.94, "Si": 0.0, "Hf": 0.06, "Ti": 0.0, "Mo": 0.0}, "lowest_empty_state_shares": {"O": 0.37, "Si": 0.0, "Hf": 0.04, "Ti": 0.11, "Mo": 0.48}, "threshold_shift_V": -0.306, "largest_force_left_eV_per_angstrom": 0.106, "dopants": {"Mo": {"effective_coordination_number": 3.92, "oxygen_bond_angstrom": 1.759, "share_of_its_oxygens_on_Si": 0.12, "share_of_its_oxygens_on_Hf": 0.5}, "Ti": {"effective_coordination_number": 4.05, "oxygen_bond_angstrom": 1.844, "share_of_its_oxygens_on_Si": 0.32, "share_of_its_oxygens_on_Hf": 0.5}}, "Si_O_Si_bridges": 44, "oxygens_on_one_Si": 8, "O_O_bonds": 0}, "structure_from_the_learned_potentials": {"cell_angstrom": [10.5, 10.5, 29.0], "elements": "O O O O O Si Si O Si Si Si O Si Si O O O Si O Si Si O O Si Si Si O O O O O Si O O O O O O O O Si O O O Si O O O O O O O O Si O O O Si Si O Si Si Si O Si O Si O O O O O Hf O O O Hf O Hf O O O O O O O Hf O O O Hf Hf O O O O Hf O O O O O O Hf Hf O Hf O Hf O O Hf O O Hf Hf O O Hf O Hf O Hf O Hf O Hf O O Hf O Hf O O Hf O O O O O O O Hf Hf O Ti O Ti O Mo O O O O O O O Ti O O O Mo Ti O O O Ti O O Ti", "tags": "10101100000011110010110100110001001100111010000101011100101101001011011021122222121211221221222121211111111222211122211221121112221212122121121111111111111111111111111111", "positions_angstrom": [[9.296, 7.194, 10.144], [6.463, 9.793, 5.087], [3.904, 5.2, 11.747], [7.145, 3.904, 5.468], [0.517, 6.56, 16.479], [9.237, 0.764, 8.792], [5.062, 9.721, 5.925], [4.737, 3.018, 6.011], [2.286, 0.317, 6.004], [1.471, 7.931, 7.273], [6.609, 5.971, 8.36], [3.157, 4.156, 7.741], [2.982, 6.399, 11.081], [8.865, 4.318, 13.346], [1.05, 8.123, 8.875], [5.375, 10.074, 16.46], [5.326, 6.929, 7.985], [5.747, 4.28, 6.202], [1.929, 6.885, 12.227], [3.699, 2.698, 7.2], [10.315, 8.449, 9.911], [4.522, 2.551, 11.127], [3.79, 0.089, 5.368], [3.861, 3.605, 12.179], [8.681, 3.822, 6.035], [6.807, 9.943, 8.354], [9.593, 9.839, 9.476], [5.146, 9.584, 11.834], [4.597, 8.189, 5.815], [6.177, 4.528, 7.753], [0.676, 4.201, 8.379], [3.758, 1.818, 9.867], [8.748, 3.639, 7.655], [8.982, 10.395, 5.147], [10.356, 3.667, 13.308], [6.997, 5.927, 9.946], [1.889, 9.407, 6.716], [8.011, 6.479, 7.639], [9.786, 2.093, 9.544], [7.61, 0.845, 8.657], [2.148, 4.204, 9.002], [4.516, 2.015, 8.419], [5.367, 1.138, 14.131], [9.978, 0.842, 7.364], [9.97, 1.032, 5.748], [5.452, 10.163, 7.464], [8.366, 7.775, 5.324], [2.409, 2.782, 9.792], [2.732, 6.909, 7.021], [0.335, 8.778, 11.392], [0.962, 0.732, 5.14], [3.656, 7.824, 10.561], [3.53, 0.209, 10.129], [1.412, 8.421, 12.519], [9.45, 2.54, 5.388], [2.49, 1.681, 6.878], [7.398, 8.55, 12.358], [7.912, 9.303, 5.666], [6.706, 9.672, 11.409], [6.672, 9.27, 9.814], [9.066, 6.73, 6.379], [8.505, 5.853, 10.627], [4.341, 6.862, 6.676], [4.889, 5.607, 5.771], [3.725, 9.399, 11.132], [9.337, 5.275, 5.698], [9.758, 3.59, 8.903], [7.252, 0.613, 11.904], [0.046, 7.358, 6.709], [2.322, 5.573, 9.847], [9.254, 4.56, 10.054], [7.828, 9.237, 7.299], [9.538, 9.471, 22.373], [1.497, 5.651, 19.026], [1.543, 10.478, 19.501], [0.151, 0.721, 22.094], [6.869, 7.72, 23.464], [5.718, 2.47, 23.904], [4.278, 2.469, 22.384], [2.91, 9.462, 23.846], [9.285, 9.756, 20.25], [0.466, 5.971, 23.909], [7.762, 3.123, 13.456], [5.718, 5.974, 23.904], [0.86, 8.652, 14.0], [8.201, 7.87, 17.753], [6.87, 4.221, 23.47], [2.909, 5.965, 23.857], [8.946, 4.951, 17.676], [0.151, 4.219, 22.097], [9.535, 2.471, 22.376], [8.562, 7.832, 19.767], [2.873, 0.719, 21.899], [5.398, 4.219, 22.088], [2.91, 2.461, 23.862], [0.103, 8.028, 18.925], [9.537, 5.971, 22.372], [1.5, 2.795, 19.217], [0.466, 2.468, 23.913], [6.913, 6.485, 19.522], [4.04, 2.558, 20.242], [6.912, 2.555, 19.916], [0.77, 3.768, 15.895], [5.37, 2.724, 18.473], [6.986, 6.224, 17.452], [0.706, 1.086, 14.211], [8.132, 9.639, 16.48], [5.4, 7.717, 22.078], [4.281, 5.967, 22.383], [2.876, 7.707, 21.898], [8.157, 2.474, 23.842], [4.181, 8.601, 16.2], [8.874, 5.159, 14.788], [4.15, 5.944, 20.23], [1.618, 7.716, 23.483], [1.616, 4.216, 23.489], [8.126, 4.221, 21.885], [3.481, 1.286, 17.738], [5.188, 7.637, 19.681], [8.126, 0.725, 21.884], [6.867, 0.721, 23.467], [9.283, 5.919, 20.282], [10.446, 0.97, 19.063], [8.157, 9.471, 23.834], [2.819, 4.249, 19.804], [8.386, 0.404, 18.129], [7.32, 0.485, 19.866], [2.874, 4.208, 21.905], [0.467, 9.468, 23.911], [4.283, 9.467, 22.375], [9.443, 2.504, 20.092], [1.618, 0.717, 23.485], [5.503, 0.723, 19.063], [0.154, 7.721, 22.089], [8.198, 4.162, 19.702], [5.718, 9.471, 23.897], [8.158, 5.974, 23.836], [4.128, 9.296, 20.242], [8.128, 7.718, 21.882], [0.552, 1.298, 17.22], [6.774, 8.998, 19.921], [5.396, 0.721, 22.082], [2.054, 2.612, 17.202], [3.393, 0.578, 19.682], [2.43, 3.13, 12.712], [4.522, 1.192, 15.769], [2.893, 2.306, 15.341], [6.468, 7.987, 13.849], [4.852, 3.641, 13.513], [1.236, 7.09, 18.046], [2.622, 9.483, 12.296], [6.165, 5.086, 15.881], [3.64, 3.938, 18.021], [3.672, 5.889, 15.023], [6.606, 4.381, 18.346], [10.043, 9.464, 16.207], [7.856, 0.3, 14.84], [1.29, 2.775, 14.106], [2.738, 7.96, 17.76], [8.507, 5.479, 12.223], [6.05, 6.214, 13.384], [5.117, 5.162, 14.48], [0.935, 10.046, 15.201], [4.788, 8.323, 14.357], [5.279, 7.38, 17.637], [5.637, 2.322, 16.529], [9.97, 5.014, 16.192], [7.291, 7.945, 15.43], [2.691, 9.878, 15.753], [7.087, 1.369, 13.606]]}, "structure_after_r2SCAN": {"cell_angstrom": [10.5, 10.5, 29.0], "elements": "O O O O O Si Si O Si Si Si O Si Si O O O Si O Si Si O O Si Si Si O O O O O Si O O O O O O O O Si O O O Si O O O O O O O O Si O O O Si Si O Si Si Si O Si O Si O O O O O Hf O O O Hf O Hf O O O O O O O Hf O O O Hf Hf O O O O Hf O O O O O O Hf Hf O Hf O Hf O O Hf O O Hf Hf O O Hf O Hf O Hf O Hf O Hf O O Hf O Hf O O Hf O O O O O O O Hf Hf O Ti O Ti O Mo O O O O O O O Ti O O O Mo Ti O O O Ti O O Ti", "tags": "10101100000011110010110100110001001100111010000101011100101101001011011021122222121211221221222121211111111222211122211221121112221212122121121111111111111111111111111111", "positions_angstrom": [[9.302, 7.258, 10.085], [6.463, 9.793, 5.087], [4.071, 5.386, 11.6], [7.145, 3.904, 5.468], [0.488, 7.047, 16.298], [9.228, 0.795, 8.789], [5.062, 9.721, 5.925], [4.737, 3.018, 6.011], [2.286, 0.317, 6.004], [1.471, 7.931, 7.273], [6.609, 5.971, 8.36], [3.157, 4.156, 7.741], [3.034, 6.501, 10.984], [8.919, 4.503, 13.297], [1.062, 8.155, 8.863], [5.419, 10.569, 16.41], [5.326, 6.929, 7.985], [5.747, 4.28, 6.202], [2.001, 6.948, 12.166], [3.699, 2.698, 7.2], [10.332, 8.499, 9.893], [4.608, 2.705, 11.085], [3.79, 0.089, 5.368], [4.011, 3.821, 12.114], [8.681, 3.822, 6.035], [6.807, 9.943, 8.354], [9.6, 9.886, 9.483], [5.222, 9.588, 11.833], [4.597, 8.189, 5.815], [6.177, 4.528, 7.753], [0.676, 4.201, 8.379], [3.802, 1.905, 9.89], [8.748, 3.639, 7.655], [8.982, 10.395, 5.147], [10.429, 3.924, 13.222], [6.996, 5.965, 9.937], [1.889, 9.407, 6.716], [8.011, 6.479, 7.639], [9.773, 2.122, 9.548], [7.604, 0.857, 8.637], [2.149, 4.23, 8.999], [4.516, 2.015, 8.419], [5.393, 1.433, 14.017], [9.978, 0.842, 7.364], [9.97, 1.032, 5.748], [5.452, 10.163, 7.464], [8.366, 7.775, 5.324], [2.43, 2.825, 9.809], [2.732, 6.909, 7.021], [0.379, 8.818, 11.364], [0.962, 0.732, 5.14], [3.676, 7.934, 10.464], [3.609, 0.307, 10.18], [1.475, 8.472, 12.471], [9.45, 2.54, 5.388], [2.49, 1.681, 6.878], [7.595, 8.785, 12.332], [7.912, 9.303, 5.666], [6.762, 9.783, 11.372], [6.69, 9.282, 9.808], [9.066, 6.73, 6.379], [8.516, 5.928, 10.579], [4.341, 6.862, 6.676], [4.889, 5.607, 5.771], [3.798, 9.466, 11.118], [9.337, 5.275, 5.698], [9.752, 3.616, 8.907], [7.201, 0.789, 11.766], [0.046, 7.358, 6.709], [2.332, 5.623, 9.807], [9.249, 4.611, 10.035], [7.828, 9.237, 7.299], [9.619, 10.033, 22.247], [1.581, 6.137, 18.792], [1.679, 11.007, 19.366], [0.232, 1.283, 21.968], [6.95, 8.283, 23.338], [5.799, 3.033, 23.777], [4.36, 3.031, 22.258], [2.991, 10.024, 23.72], [9.402, 10.322, 20.118], [0.547, 6.533, 23.783], [7.851, 3.281, 13.383], [5.8, 6.536, 23.777], [0.929, 8.771, 13.946], [8.308, 8.418, 17.684], [6.951, 4.784, 23.343], [2.99, 6.528, 23.731], [9.036, 5.444, 17.569], [0.232, 4.781, 21.971], [9.616, 3.033, 22.25], [8.689, 8.368, 19.672], [2.954, 1.281, 21.772], [5.48, 4.781, 21.961], [2.991, 3.024, 23.736], [0.204, 8.54, 18.806], [9.618, 6.533, 22.246], [1.617, 3.331, 19.151], [0.547, 3.03, 23.787], [7.044, 7.008, 19.397], [4.161, 3.129, 20.108], [7.011, 3.098, 19.758], [0.874, 4.229, 15.76], [5.465, 3.266, 18.32], [7.08, 6.759, 17.293], [0.851, 1.37, 14.018], [8.353, 10.059, 16.418], [5.481, 8.279, 21.952], [4.362, 6.529, 22.257], [2.957, 8.269, 21.772], [8.238, 3.037, 23.715], [4.289, 9.07, 16.129], [8.879, 5.372, 14.712], [4.247, 6.496, 20.108], [1.699, 8.278, 23.357], [1.698, 4.778, 23.363], [8.207, 4.783, 21.758], [3.549, 1.788, 17.608], [5.329, 8.183, 19.595], [8.207, 1.287, 21.758], [6.948, 1.284, 23.341], [9.401, 6.466, 20.158], [10.572, 1.519, 19.024], [8.238, 10.034, 23.708], [2.933, 4.815, 19.675], [8.475, 0.902, 17.963], [7.427, 1.036, 19.721], [2.955, 4.771, 21.779], [0.548, 10.031, 23.784], [4.364, 10.029, 22.249], [9.522, 3.062, 19.993], [1.7, 1.279, 23.359], [5.607, 1.272, 18.924], [0.235, 8.284, 21.963], [8.262, 4.731, 19.574], [5.8, 10.033, 23.771], [8.239, 6.537, 23.71], [4.239, 9.838, 20.104], [8.209, 8.281, 21.756], [0.572, 1.905, 17.191], [6.894, 9.55, 19.812], [5.478, 1.283, 21.956], [2.118, 3.13, 17.124], [3.511, 1.13, 19.572], [2.543, 3.435, 12.62], [4.578, 1.645, 15.681], [2.93, 2.733, 15.24], [6.694, 8.258, 13.857], [5.006, 3.93, 13.429], [1.254, 7.582, 17.844], [2.691, 9.529, 12.275], [6.144, 5.596, 15.798], [3.727, 4.46, 17.882], [3.68, 6.233, 14.727], [6.675, 4.927, 18.202], [10.259, 9.948, 16.117], [7.85, 0.418, 14.646], [1.401, 3.091, 14.006], [2.762, 8.429, 17.523], [8.535, 5.641, 12.177], [6.139, 6.56, 13.254], [5.176, 5.523, 14.339], [1.094, 10.316, 14.942], [5.038, 8.656, 14.386], [5.38, 7.905, 17.552], [5.693, 2.821, 16.363], [10.043, 5.426, 16.067], [7.533, 8.119, 15.432], [2.814, 10.32, 15.542], [7.1, 1.562, 13.464]]}, "run_times": ["melt and quench of 2 cells with the learned potential PET-MAD, 64 runs (170 atoms): 2,052 to 5,872 s each on 4 vCPUs (AMD EPYC, Intel Xeon).", "r²SCAN relaxation, 127 runs (170 atoms): 117 to 719 s each on 16 vCPUs (AMD EPYC, Intel Xeon).", "HSE06 single point, 4 runs (170 atoms): 478 to 1,026 s each on 16 vCPUs (AMD EPYC, Intel Xeon)."]}